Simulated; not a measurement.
{"series": "The ions of TaOₙH, in the gas", "what_changes": "the number of O ligands, n", "about": "These values are gathered from the members' own records, and the series may have further members that aren't given here. A pair of members is compared in the methods that have both. The methods disagree on it if two put it in opposite orders, each by more than any stated margin, and it's otherwise too close to tell if one is within that margin. Signs are counted likewise. A percentage is null where the mean size is within the margin. Agreement between methods doesn't show that they're right.", "quantities": [{"quantity": "the vertical ionisation energy, in eV", "methods_and_checks": ["Single points in PySCF, in a triple-zeta basis with diffuse functions (quadruple zeta for CCSD(T)), on ωB97X-D3(BJ) structures, with a shared spin–orbit shift and, unless the value is vertical, zero-point energy. A member may never have been made. The check that follows covers only the members that are marked as within it. On 24 measured vertical ionisation energies of transition metals' compounds (d⁰ and d¹⁰ halides and oxides, metallocenes and two carbonyls), ωB97M-V is off by a mean of 0.22 eV (2.3%), which passes the limit of 5% that was set beforehand, as do its trends."], "members": [{"member": "TaH", "note": "The methods disagree on the spin of TaH: the quintet is lower in PBE0-D3(BJ) and r²SCAN-D4, by up to 0.21 eV. The relaxed TaH is taken as the triplet in every method. The spin–orbit shift, which is only rough for a transition metal's ions, is 0.16 eV for this value.", "ωB97M-V": 7.33, "PBE0-D3(BJ)": 7.09, "r²SCAN-D4": 7.21, "B2GP-PLYP-D3(BJ)": 7.22, "CCSD(T)": 7.32}, {"member": "Ta(O)H", "note": "The singlet of Ta(O)H lies too close to its triplet to be sure of its spin.", "ωB97M-V": 7.85, "PBE0-D3(BJ)": 7.94, "r²SCAN-D4": 7.95, "B2GP-PLYP-D3(BJ)": 7.69, "CCSD(T)": 7.7}, {"member": "TaO2H", "note": "In the reference determinant of B2GP-PLYP-D3(BJ), TaO2H⁺ at the neutral's structure is a mixture of spins (⟨S²⟩ is 0.91, against 0.75 for a pure doublet), which makes B2GP-PLYP-D3(BJ) less sure.", "ωB97M-V": 10.64, "PBE0-D3(BJ)": 10.48, "r²SCAN-D4": 10.42, "B2GP-PLYP-D3(BJ)": 10.94, "CCSD(T)": 10.69}], "agreement": {"margin": 0.05, "all methods": {"on_each_member's_sign": {"agree": 3, "disagree": 0}, "on_each_pair's_order": {"agree": 3, "disagree": 0}}, "PBE0-D3(BJ) against ωB97M-V": {"on_each_member's_sign": {"agree": 3, "disagree": 0}, "on_each_pair's_order": {"agree": 3, "disagree": 0}, "mean_difference": -0.103, "mean_absolute_difference_as_percent_of_the_mean_size": 1.9, "mean_absolute_difference_in_changes_between_members_as_percent_of_their_mean_size": 10.0}, "r²SCAN-D4 against ωB97M-V": {"on_each_member's_sign": {"agree": 3, "disagree": 0}, "on_each_pair's_order": {"agree": 3, "disagree": 0}, "mean_difference": -0.08, "mean_absolute_difference_as_percent_of_the_mean_size": 1.7, "mean_absolute_difference_in_changes_between_members_as_percent_of_their_mean_size": 9.7}, "B2GP-PLYP-D3(BJ) against ωB97M-V": {"on_each_member's_sign": {"agree": 3, "disagree": 0}, "on_each_pair's_order": {"agree": 3, "disagree": 0}, "mean_difference": 0.01, "mean_absolute_difference_as_percent_of_the_mean_size": 2.2, "mean_absolute_difference_in_changes_between_members_as_percent_of_their_mean_size": 13.9}, "CCSD(T) against ωB97M-V": {"on_each_member's_sign": {"agree": 3, "disagree": 0}, "on_each_pair's_order": {"agree": 3, "disagree": 0}, "mean_difference": -0.0367, "mean_absolute_difference_as_percent_of_the_mean_size": 0.8, "mean_absolute_difference_in_changes_between_members_as_percent_of_their_mean_size": 6.0}}}, {"quantity": "the adiabatic ionisation energy, in eV", "methods_and_checks": ["Single points in PySCF, in a triple-zeta basis with diffuse functions (quadruple zeta for CCSD(T)), on ωB97X-D3(BJ) structures, with a shared spin–orbit shift and, unless the value is vertical, zero-point energy. A member may never have been made. Each ion has the lowest form that any start reached. Other isomers weren't searched for, and may lie lower. The check that follows covers only the members that are marked as within it. On 23 measured adiabatic ionisation energies of transition metals' compounds (small oxides, carbonyls, Cp compounds and three monofluorides), ωB97M-V is off by a mean of 0.22 eV (2.9%), which passes the limit of 5% that was set beforehand, as do its trends."], "members": [{"member": "TaH", "note": "The methods disagree on the spin of TaH: the quintet is lower in PBE0-D3(BJ) and r²SCAN-D4, by up to 0.21 eV. The relaxed TaH is taken as the triplet in every method. The spin–orbit shift, which is only rough for a transition metal's ions, is 0.16 eV for this value.", "ωB97M-V": 7.33, "PBE0-D3(BJ)": 7.09, "r²SCAN-D4": 7.21, "B2GP-PLYP-D3(BJ)": 7.22, "CCSD(T)": 7.32}, {"member": "Ta(O)H", "note": "The singlet of Ta(O)H lies too close to its triplet to be sure of its spin. The quartet of Ta(O)H⁺ lies too close to its doublet to be sure of its spin.", "ωB97M-V": 7.74, "PBE0-D3(BJ)": 7.82, "r²SCAN-D4": 7.84, "B2GP-PLYP-D3(BJ)": 7.61, "CCSD(T)": 7.64}, {"member": "TaO2H", "note": "TaO2H⁺ has 1 new O–H contact at a bonding distance (0.97 Å). So this value isn't comparable with an intact ion's.", "ωB97M-V": 7.87, "PBE0-D3(BJ)": 7.84, "r²SCAN-D4": 7.94, "B2GP-PLYP-D3(BJ)": 8.0, "CCSD(T)": 7.99}], "agreement": {"margin": 0.05, "all methods": {"on_each_member's_sign": {"agree": 3, "disagree": 0}, "on_each_pair's_order": {"agree": 2, "disagree": 0, "too_close_to_tell": 1}}, "PBE0-D3(BJ) against ωB97M-V": {"on_each_member's_sign": {"agree": 3, "disagree": 0}, "on_each_pair's_order": {"agree": 2, "disagree": 0, "too_close_to_tell": 1}, "mean_difference": -0.0633, "mean_absolute_difference_as_percent_of_the_mean_size": 1.5, "mean_absolute_difference_in_changes_between_members_as_percent_of_their_mean_size": 59.3}, "r²SCAN-D4 against ωB97M-V": {"on_each_member's_sign": {"agree": 3, "disagree": 0}, "on_each_pair's_order": {"agree": 3, "disagree": 0}, "mean_difference": 0.0167, "mean_absolute_difference_as_percent_of_the_mean_size": 1.3, "mean_absolute_difference_in_changes_between_members_as_percent_of_their_mean_size": 40.7}, "B2GP-PLYP-D3(BJ) against ωB97M-V": {"on_each_member's_sign": {"agree": 3, "disagree": 0}, "on_each_pair's_order": {"agree": 3, "disagree": 0}, "mean_difference": -0.0367, "mean_absolute_difference_as_percent_of_the_mean_size": 1.6, "mean_absolute_difference_in_changes_between_members_as_percent_of_their_mean_size": 48.1}, "CCSD(T) against ωB97M-V": {"on_each_member's_sign": {"agree": 3, "disagree": 0}, "on_each_pair's_order": {"agree": 3, "disagree": 0}, "mean_difference": 0.00333, "mean_absolute_difference_as_percent_of_the_mean_size": 1.0, "mean_absolute_difference_in_changes_between_members_as_percent_of_their_mean_size": 40.7}}}, {"quantity": "the adiabatic electron affinity, in eV", "methods_and_checks": ["Single points in PySCF, in a triple-zeta basis with diffuse functions (quadruple zeta for CCSD(T)), on ωB97X-D3(BJ) structures, with a shared spin–orbit shift and, unless the value is vertical, zero-point energy. A member may never have been made. Each ion has the lowest form that any start reached. Other isomers weren't searched for, and may lie lower. The check that follows covers only the members that are marked as within it. On 36 measured adiabatic electron affinities of transition metals' compounds (mostly oxides and carbonyls, with only two halides), ωB97M-V is off by a mean of 0.20 eV (9.8%), which passes the limit of 12% that was set beforehand, as do its trends."], "members": [{"member": "TaH", "note": "The methods disagree on the spin of TaH: the quintet is lower in PBE0-D3(BJ) and r²SCAN-D4, by up to 0.21 eV. The relaxed TaH is taken as the triplet in every method.", "ωB97M-V": 0.7, "PBE0-D3(BJ)": 0.89, "r²SCAN-D4": 0.77, "B2GP-PLYP-D3(BJ)": 0.65, "CCSD(T)": 0.79}, {"member": "Ta(O)H", "note": "The singlet of Ta(O)H lies too close to its triplet to be sure of its spin. In the reference determinant of CCSD(T), Ta(O)H⁻ is a mixture of spins (⟨S²⟩ is 1.00, against 0.75 for a pure doublet), which makes CCSD(T) and B2GP-PLYP-D3(BJ) less sure.", "ωB97M-V": 1.37, "PBE0-D3(BJ)": 1.22, "r²SCAN-D4": 1.19, "B2GP-PLYP-D3(BJ)": 1.21, "CCSD(T)": 1.49}, {"member": "TaO2H", "ωB97M-V": 2.23, "PBE0-D3(BJ)": 2.2, "r²SCAN-D4": 2.21, "B2GP-PLYP-D3(BJ)": 2.12, "CCSD(T)": 2.21}], "agreement": {"margin": 0.05, "all methods": {"on_each_member's_sign": {"agree": 3, "disagree": 0}, "on_each_pair's_order": {"agree": 3, "disagree": 0}}, "PBE0-D3(BJ) against ωB97M-V": {"on_each_member's_sign": {"agree": 3, "disagree": 0}, "on_each_pair's_order": {"agree": 3, "disagree": 0}, "mean_difference": 0.00333, "mean_absolute_difference_as_percent_of_the_mean_size": 8.6, "mean_absolute_difference_in_changes_between_members_as_percent_of_their_mean_size": 22.2}, "r²SCAN-D4 against ωB97M-V": {"on_each_member's_sign": {"agree": 3, "disagree": 0}, "on_each_pair's_order": {"agree": 3, "disagree": 0}, "mean_difference": -0.0433, "mean_absolute_difference_as_percent_of_the_mean_size": 6.3, "mean_absolute_difference_in_changes_between_members_as_percent_of_their_mean_size": 16.3}, "B2GP-PLYP-D3(BJ) against ωB97M-V": {"on_each_member's_sign": {"agree": 3, "disagree": 0}, "on_each_pair's_order": {"agree": 3, "disagree": 0}, "mean_difference": -0.107, "mean_absolute_difference_as_percent_of_the_mean_size": 7.4, "mean_absolute_difference_in_changes_between_members_as_percent_of_their_mean_size": 7.2}, "CCSD(T) against ωB97M-V": {"on_each_member's_sign": {"agree": 3, "disagree": 0}, "on_each_pair's_order": {"agree": 3, "disagree": 0}, "mean_difference": 0.0633, "mean_absolute_difference_as_percent_of_the_mean_size": 5.3, "mean_absolute_difference_in_changes_between_members_as_percent_of_their_mean_size": 9.2}}}, {"quantity": "the peak of the total cross section for ionisation by electrons, in Å²", "methods_and_checks": ["The binary-encounter-Bethe (BEB) model, on PySCF's Hartree–Fock orbitals with its threshold moved to DFT's ionisation energy, or on G₀W₀'s levels from ωB97X-D3(BJ). Both have core potentials beyond Ne. On 1 measured peak cross section of a transition metal's compound, BEB on Hartree–Fock's levels is off by 0.30 Å² (2.0%), but that is too few to judge."], "members": [{"member": "TaH", "note": "The methods disagree on the spin of TaH: the quintet is lower in PBE0-D3(BJ) and r²SCAN-D4, by up to 0.21 eV. The relaxed TaH is taken as the triplet in every method.", "BEB on Hartree–Fock's levels": 6.77, "BEB on G₀W₀'s levels": 8.09}, {"member": "Ta(O)H", "note": "The singlet of Ta(O)H lies too close to its triplet to be sure of its spin.", "BEB on Hartree–Fock's levels": 7.05, "BEB on G₀W₀'s levels": 7.88}, {"member": "TaO2H", "BEB on Hartree–Fock's levels": 7.56, "BEB on G₀W₀'s levels": 8.64}], "agreement": {"BEB on G₀W₀'s levels against BEB on Hartree–Fock's levels": {"on_each_member's_sign": {"agree": 3, "disagree": 0}, "on_each_pair's_order": {"agree": 2, "disagree": 1}, "mean_difference": 1.08, "mean_absolute_difference_as_percent_of_the_mean_size": 15.1, "mean_absolute_difference_in_changes_between_members_as_percent_of_their_mean_size": 62.0}}}, {"quantity": "the mean static electronic polarisability, in Å³", "methods_and_checks": ["ωB97M-V without its VV10 term, in PySCF, with all electrons in x2c-TZVPPall and diffuse functions. The polarisability is the electronic part alone, from the dipole in small static fields. The check that follows covers only the members that are marked as within it. On 16 measured polarisabilities (of hydrides, halides, three metallocenes and OsO4), ωB97M-V is off by a mean of 0.31 Å³ (3.6%), which passes the limit of 6% that was set beforehand, as do its trends."], "members": [{"member": "TaH", "note": "The methods disagree on the spin of TaH: the quintet is lower in PBE0-D3(BJ) and r²SCAN-D4, by up to 0.21 eV. The relaxed TaH is taken as the triplet in every method.", "ωB97M-V": 11.5}, {"member": "Ta(O)H", "note": "The singlet of Ta(O)H lies too close to its triplet to be sure of its spin.", "ωB97M-V": 9.81}, {"member": "TaO2H", "ωB97M-V": 6.64}]}]}